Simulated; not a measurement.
{"series": "A molecule breaks one of a surface atom's bonds (the etchant: HF; the surface: β-Si₃N₄(0001) with 6.0 NH₂ and 6.0 NH per nm²; the site: 1; the bond: to NH₂; the atom's end groups: (NH₂); the atom's bonds to the solid: 3; the reacting element: Hf)", "what_changes": "the proton's relay", "about": "These values are gathered from the members' own records, and the series may have further members that aren't given here. A pair of members is compared in the methods that have both. The methods disagree on it if two put it in opposite orders, each by more than any stated margin, and it's otherwise too close to tell if one is within that margin. Signs are counted likewise. A percentage is null where the mean size is within the margin. Agreement between methods doesn't show that they're right.", "quantities": [{"quantity": "the adsorption energy, in eV", "methods_and_checks": ["Plane-wave PAW DFT on slabs in VASP 6.6.1, with no zero-point terms. A learned potential proposed the structures, r²SCAN+rVV10 converged them, and any other method is a single point on those. Where 17 saddles from the same search were set against experiments, mostly for small molecules on silicon and metals, r²SCAN+rVV10's energy from the gas was off by 0.38 eV on average (70% of their mean size), and too low in 16. Against seven measured activation energies of eliminations from silanes, halodisilanes and germanes in the gas, r²SCAN+rVV10 with zero-point terms was off by 0.18 eV on average (8%), and missed our mark on the changes between like reactions (0.28 eV off, or about 100% of their mean size). On those molecules ωB97M-V (7%) and CCSD(T) (5%) met our marks. The highest step of one atom's removal didn't predict the measured activation energies of eight whole etches of Si and SiO₂, and missed our mark. Three of those, all by halogens or their atoms, had a stage for which no path to a stable product was found, and the other five were off by 0.8 eV on average (about 80%). These checks, and any counts of repeated searches, are from calculations in our DFT code, another code. The quickest 26 of 28 steps that were searched afresh in both codes had the same sort of outcome, though in one a search found only a part of the path. Their r²SCAN+rVV10 barriers and other energies differed by a mean 0.018 eV (under 2%), and by at most 0.05 eV but for two reaction energies (0.13 and 0.28 eV), whose searches probably found different products. The other 2 weren't compared. RPBE has no dispersion term, so can put a state that dispersion binds, as it does a large adsorbed molecule, far too high. The methods' agreement is therefore also counted without it. A value “on a cluster” is a hybrid's on the slab, corrected to the named method on a cluster that is cut from it, and so isn't independent of that hybrid's."], "members": [{"member": "H₂O", "note": "Its own record lists a doubt. Its path starts with one bond already parted, for which no saddle was located. In its adsorbed complex a proton is shared or has passed to a base.", "r²SCAN+rVV10": -1.81, "HSE06-D3(BJ)": -1.61, "rev-vdW-DF2": -1.68, "RPBE": -0.93, "ωB97M-V on a cluster": -1.58}, {"member": "none", "note": "Its own record lists a doubt. Its path starts with one bond already parted, for which no saddle was located. In its adsorbed complex a proton is shared or has passed to a base.", "r²SCAN+rVV10": -1.13, "HSE06-D3(BJ)": -1.0, "rev-vdW-DF2": -1.09, "RPBE": -0.65, "ωB97M-V on a cluster": -0.95}], "agreement": {"margin": 0.03, "all methods but RPBE and ωB97M-V on a cluster": {"on_each_member's_sign": {"agree": 2, "disagree": 0}, "on_each_pair's_order": {"agree": 1, "disagree": 0}}, "all methods": {"on_each_member's_sign": {"agree": 2, "disagree": 0}, "on_each_pair's_order": {"agree": 1, "disagree": 0}}, "HSE06-D3(BJ) against r²SCAN+rVV10": {"on_each_member's_sign": {"agree": 2, "disagree": 0}, "on_each_pair's_order": {"agree": 1, "disagree": 0}, "mean_difference": 0.165, "mean_absolute_difference_as_percent_of_the_mean_size": 11.2, "mean_absolute_difference_in_changes_between_members_as_percent_of_their_mean_size": 10.3}, "rev-vdW-DF2 against r²SCAN+rVV10": {"on_each_member's_sign": {"agree": 2, "disagree": 0}, "on_each_pair's_order": {"agree": 1, "disagree": 0}, "mean_difference": 0.085, "mean_absolute_difference_as_percent_of_the_mean_size": 5.8, "mean_absolute_difference_in_changes_between_members_as_percent_of_their_mean_size": 13.2}, "RPBE against r²SCAN+rVV10": {"on_each_member's_sign": {"agree": 2, "disagree": 0}, "on_each_pair's_order": {"agree": 1, "disagree": 0}, "mean_difference": 0.68, "mean_absolute_difference_as_percent_of_the_mean_size": 46.3, "mean_absolute_difference_in_changes_between_members_as_percent_of_their_mean_size": 58.8}, "ωB97M-V on a cluster against r²SCAN+rVV10": {"on_each_member's_sign": {"agree": 2, "disagree": 0}, "on_each_pair's_order": {"agree": 1, "disagree": 0}, "mean_difference": 0.205, "mean_absolute_difference_as_percent_of_the_mean_size": 13.9, "mean_absolute_difference_in_changes_between_members_as_percent_of_their_mean_size": 7.4}}}, {"quantity": "the reaction energy, in eV", "methods_and_checks": ["Plane-wave PAW DFT on slabs in VASP 6.6.1, with no zero-point terms. A learned potential proposed the structures, r²SCAN+rVV10 converged them, and any other method is a single point on those. Where 17 saddles from the same search were set against experiments, mostly for small molecules on silicon and metals, r²SCAN+rVV10's energy from the gas was off by 0.38 eV on average (70% of their mean size), and too low in 16. Against seven measured activation energies of eliminations from silanes, halodisilanes and germanes in the gas, r²SCAN+rVV10 with zero-point terms was off by 0.18 eV on average (8%), and missed our mark on the changes between like reactions (0.28 eV off, or about 100% of their mean size). On those molecules ωB97M-V (7%) and CCSD(T) (5%) met our marks. The highest step of one atom's removal didn't predict the measured activation energies of eight whole etches of Si and SiO₂, and missed our mark. Three of those, all by halogens or their atoms, had a stage for which no path to a stable product was found, and the other five were off by 0.8 eV on average (about 80%). These checks, and any counts of repeated searches, are from calculations in our DFT code, another code. The quickest 26 of 28 steps that were searched afresh in both codes had the same sort of outcome, though in one a search found only a part of the path. Their r²SCAN+rVV10 barriers and other energies differed by a mean 0.018 eV (under 2%), and by at most 0.05 eV but for two reaction energies (0.13 and 0.28 eV), whose searches probably found different products. The other 2 weren't compared. RPBE has no dispersion term, so can put a state that dispersion binds, as it does a large adsorbed molecule, far too high. The methods' agreement is therefore also counted without it. A value “on a cluster” is a hybrid's on the slab, corrected to the named method on a cluster that is cut from it, and so isn't independent of that hybrid's. A relay comes back unchanged, so it can't change this energy. Any differences here only show which forms of the surface and the product each case's search found."], "members": [{"member": "H₂O", "note": "Its own record lists a doubt. In its adsorbed complex a proton is shared or has passed to a base.", "r²SCAN+rVV10": -1.38, "HSE06-D3(BJ)": -1.3, "rev-vdW-DF2": -1.34, "RPBE": -1.49, "ωB97M-V on a cluster": -1.33}, {"member": "none", "note": "Its own record lists a doubt. In its adsorbed complex a proton is shared or has passed to a base.", "r²SCAN+rVV10": -1.38, "HSE06-D3(BJ)": -1.3, "rev-vdW-DF2": -1.34, "RPBE": -1.49, "ωB97M-V on a cluster": -1.33}], "agreement": {"margin": 0.03, "all methods but RPBE and ωB97M-V on a cluster": {"on_each_member's_sign": {"agree": 2, "disagree": 0}, "on_each_pair's_order": {"agree": 0, "disagree": 0, "too_close_to_tell": 1}}, "all methods": {"on_each_member's_sign": {"agree": 2, "disagree": 0}, "on_each_pair's_order": {"agree": 0, "disagree": 0, "too_close_to_tell": 1}}, "HSE06-D3(BJ) against r²SCAN+rVV10": {"on_each_member's_sign": {"agree": 2, "disagree": 0}, "on_each_pair's_order": {"agree": 0, "disagree": 0, "too_close_to_tell": 1}, "mean_difference": 0.08, "mean_absolute_difference_as_percent_of_the_mean_size": 5.8, "mean_absolute_difference_in_changes_between_members_as_percent_of_their_mean_size": null}, "rev-vdW-DF2 against r²SCAN+rVV10": {"on_each_member's_sign": {"agree": 2, "disagree": 0}, "on_each_pair's_order": {"agree": 0, "disagree": 0, "too_close_to_tell": 1}, "mean_difference": 0.04, "mean_absolute_difference_as_percent_of_the_mean_size": 2.9, "mean_absolute_difference_in_changes_between_members_as_percent_of_their_mean_size": null}, "RPBE against r²SCAN+rVV10": {"on_each_member's_sign": {"agree": 2, "disagree": 0}, "on_each_pair's_order": {"agree": 0, "disagree": 0, "too_close_to_tell": 1}, "mean_difference": -0.11, "mean_absolute_difference_as_percent_of_the_mean_size": 8.0, "mean_absolute_difference_in_changes_between_members_as_percent_of_their_mean_size": null}, "ωB97M-V on a cluster against r²SCAN+rVV10": {"on_each_member's_sign": {"agree": 2, "disagree": 0}, "on_each_pair's_order": {"agree": 0, "disagree": 0, "too_close_to_tell": 1}, "mean_difference": 0.05, "mean_absolute_difference_as_percent_of_the_mean_size": 3.6, "mean_absolute_difference_in_changes_between_members_as_percent_of_their_mean_size": null}}}]}